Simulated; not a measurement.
{"formula": "MgSnSb2", "space_group": "I-42d", "property": "doping limits", "method": {"name": "r²SCAN+rVV10 supercells of the charged native defects, at one k-point, corrected for their size, and set against HSE06's band edges", "program": "VASP 6.6.1, with our DFT code for the band edges and the permittivity, and pydefect 0.10.1 for the correction", "known_error": "Where two crystals' limits differed by 0.75 eV or more, the one with the lower value had reached the higher measured carrier density in 26 of 26 p-type pairs, mostly against three oxides, and 36 of 47 n-type ones, and in wide gaps the limits can be too hopeful by 0.7 eV or more."}, "notes": ["The limits are from vacancies of Mg, Sn and Sb; interstitial Mg, Sn and Sb; the antisites Sb on Mg, Sb on Sn, Mg on Sb, Sn on Mg, Mg on Sn and Sn on Sb. Net charges are in brackets, with any spin. With its electrons paired, each is taken at its usual charges, or, if it has none, at growing charges of both signs, up to one that is too great for it, and beyond 4 only as far as its ions' full charges lead. Unpaired electrons are tried where one of those states has a level for them. A listed state needn't be the defect's stable one anywhere in the gap, and at a high charge may include carriers that the host traps beside it. The supercell has 48 atoms, and its images lie 12.2 Å apart. There, at one mean-value k-point, away from Γ, VASP relaxed 63 defect structures with PBEsol, and then, with r²SCAN+rVV10, each defect's best at each charge that it held. A relaxation stops, often at its first step in the second functional, once it is predicted to gain under 4 meV more in the first or 8 meV in the second, and that gain is counted. One that runs out of steps may have up to 50 meV left. The size correction (after Kumagai and Oba) uses a static permittivity of 13.3 to 14.1 by axis.", "A limit is the Fermi level at which the first of these native defects costs nothing, and says nothing of whether a dopant dissolves or is shallow.", "The remaining notes are on the crystal's structure and ground state.", "Without spin–orbit coupling, a narrow gap in r²SCAN+rVV10 of a compound of Sb, Te, Hg or Tl can be too wide as well as too narrow.", "With spin–orbit coupling a gap in r²SCAN+rVV10 is usually too narrow, so it needn't be nearer the real one than the gap without."], "caution": "Some of these results are doubtful; see the notes after them.", "structure": {"cell": {"a": 6.538, "c": 12.842}, "sites": [["Mg", "4a", 0, 0, 0], ["Sn", "4b", 0, 0, 0.5], ["Sb", "8d", 0.249, 0.25, 0.125]], "relaxed_in": "r²SCAN+rVV10", "starting_structure": "a calculated one, made by putting other elements into a structure from the Materials Project or the Crystallography Open Database and relaxing it with the learned potential PET-OMat"}, "values": {"host_band_gap_eV": 1.02, "p_type_limit_above_valence_band_eV": 0.14, "n_type_limit_below_conduction_band_eV": 0.01, "growth_for_these_limits": "the only one that competing phases leave"}, "ground_state": {"method": "r²SCAN+rVV10", "program": "our DFT code", "energy_above_hull_meV_per_atom": 22, "magnetic_order": "none"}, "notes_on_the_results": {"notes": ["Aligned by the mean electrostatic potential, HSE06's valence-band top lies 0.16 eV below r²SCAN+rVV10's, and its conduction-band bottom 0.08 eV above r²SCAN+rVV10's, whose gap is 0.78 eV with the supercell's settings. These values leave out spin–orbit coupling, which narrows the ground state's gap by 0.18 eV. The chemical potentials are bounded by the crystal's competing phases, calculated in our DFT code with r²SCAN+rVV10 at 0 K. Any lower form of its own formula is ignored. These energies put the crystal 22 meV per atom above its competing phases of other formulas, which is within the functional's error, so it is taken as level with them, which narrows the chemical potentials' range or fixes them.", "p-type limit: 0.14 eV, counted from the valence-band top into the gap. With the Fermi level there, Sn on Mg (2+) costs nothing. By HSE06's edges that is too near the edge to tell whether p-type doping is hindered. This is with chemical potentials, counted from the elements at 0 K, of −0.82 eV for Mg, −0.03 eV for Sn and 0.00 eV for Sb, in equilibrium with elemental Sb, solid Mg₃Sb₂ from the Materials Project and solid SnSb (structure by analogy). The limit depends on how stable solid SnSb really is, for which only a predicted structure was used.", "In that growth, with the Fermi level at the valence-band top, the formation energies, in the order in which the donors would pin it, are −0.28 eV for Sn on Mg (2+), 0.28 eV for interstitial Mg (2+), 0.77 eV for Sb on Mg (3+), 0.30 eV for Sb on Sn (+), 0.65 eV for Sb on Mg (2+, spin 1/2), 0.38 eV for Sn on Mg (+, spin 1/2), 0.88 eV for interstitial Sn (2+), 2.03 eV for interstitial Sb (3+), 2.62 eV for Mg on Sb (3+), 0.89 eV for Sb on Mg (+), 1.84 eV for interstitial Sb (2+, spin 1/2), 1.04 eV for interstitial Mg (+, spin 1/2), 2.19 eV for Mg on Sb (2+, spin 1/2), 1.37 eV for interstitial Sn (+, spin 1/2), 1.69 eV for the Sb vacancy (+), 1.83 eV for interstitial Sb (+) and 1.94 eV for Mg on Sb (+). Where a defect costs more at a greater charge, by these energies it never takes that charge with the Fermi level in the gap. Sn on Mg (2+) has 4 Sb at 2.86 Å, where Mg had 4 Sb at 2.81 Å.", "n-type limit: 0.01 eV, counted from the conduction-band bottom into the gap. With the Fermi level there, Mg on Sn (2−) costs nothing. By HSE06's edges that is too near the edge to tell whether n-type doping is hindered. This is in the same growth. The limit depends on how stable solid SnSb really is, for which only a predicted structure was used.", "In that growth, with the Fermi level at the conduction-band bottom, the formation energies, in the order in which the acceptors would pin it, are −0.01 eV for Mg on Sn (2−), 0.29 eV for the Mg vacancy (2−), 0.42 eV for Sn on Sb (−), 1.90 eV for the Sn vacancy (4−), 1.64 eV for the Sn vacancy (3−, spin 1/2), 2.02 eV for the Sb vacancy (3−), 0.73 eV for Mg on Sn (−, spin 1/2), 1.52 eV for the Sb vacancy (2−, spin 1/2), 2.79 eV for Mg on Sb (3−), 3.20 eV for interstitial Sb (3−), 2.24 eV for interstitial Sb (2−, spin 1/2), 1.17 eV for the Sb vacancy (−), 2.44 eV for Mg on Sb (2−, spin 1/2), 1.70 eV for interstitial Sb (−) and 2.33 eV for Mg on Sb (−). Where a defect costs more at a greater charge, by these energies it never takes that charge with the Fermi level in the gap. For a lower form of interstitial Sb (2−, spin 1/2) there is only a rough estimate from PBEsol, by which it would pin the Fermi level later. Mg on Sn (2−) has 4 Sb at 2.77 Å, where Sn had 4 Sb at 2.82 Å.", "The Sb vacancy (3+), the Sb vacancy (2+), interstitial Sn (4+), interstitial Sn (3+), Mg on Sb (5+) and Mg on Sb (4+) are left out, since each doesn't hold that charge here, and takes electrons from the valence band or from distant atoms. Whether a defect holds a charge was tested only in PBEsol or r²SCAN, so a state that is left out might be held with the Fermi level between r²SCAN's band edge and HSE06's. The p-type limit lies beyond r²SCAN's own band edge, so such a state could pin the Fermi level sooner. A hole or an electron in a wide orbital that is made of a band's own states is taken to move with that band's edge from r²SCAN to HSE06. The formation energies above include that change, which is 0.32 eV for interstitial Sb (3+), 0.16 eV for interstitial Sb (2+, spin 1/2), 0.08 eV for interstitial Mg (+, spin 1/2), 0.32 eV for Mg on Sb (3+), 0.16 eV for Mg on Sb (2+, spin 1/2), 0.17 eV for the Sb vacancy (3−), 0.08 eV for the Sb vacancy (2−, spin 1/2), 0.08 eV for interstitial Sb (2−, spin 1/2) and 0.16 eV for Mg on Sn (−, spin 1/2)."]}, "run_times": {"this_property": ["Our DFT code, r²SCAN single point, 2 runs (8 atoms): 6 s (32 k-points) and 10 s (147 k-points) on 4 vCPUs.", "Our DFT code, r²SCAN single point with band energies, 3 runs (8 atoms, 75 k-points): from 5 s (bands at 4 k-points) to 23 s (bands at 61 k-points) on 4 vCPUs, summing to 37 s.", "Our DFT code, HSE06 single point with band energies (8 atoms, 75 k-points, bands at 2 k-points): 45 s on 16 vCPUs (AMD EPYC).", "Our DFT code, r²SCAN DFPT Γ-point phonons, permittivity and Born charges with their ground state (8 atoms, 75 k-points, further k-points of its own for the field's response): 1.9 min on 4 vCPUs (AMD EPYC 9R45).", "pydefect, finite-size charge corrections, 95 runs: 2 to 3 s each on 4 vCPUs (AMD EPYC), summing to 4.2 min.", "Its runs, timed or not, include those on the perfect crystal, and any on an element, but not those behind its hull of competing phases."]}}